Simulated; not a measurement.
{"formula": "MoCoGa", "space_group": "F-43m", "property": "band gap", "method": {"name": "HSE06, without phonons or spin–orbit coupling, but for the values that name the coupling", "program": "dft", "known_error": "In our tests on eight compounds of Cr, Fe, Co or Ni without moments, HSE06's gap was always wider than the measured one, by 0.5 to 2.3 eV, about as much as it lay above plain r²SCAN's."}, "notes": ["The change that spin–orbit coupling makes to the gap is from HSE06 made self-consistent with it.", "The remaining notes are on the crystal's structure and ground state.", "r²SCAN puts the magnetic metals Cr, Fe and Co too low in energy beside many of their compounds, so one that has been made can seem unstable, most of all where that element is among its competing phases."], "caution": "Some of these results are doubtful; see the notes after them.", "structure": {"cell": {"a": 5.581}, "sites": [["Mo", "4a", 0, 0, 0], ["Co", "4c", 0.25, 0.25, 0.25], ["Ga", "4b", 0.5, 0.5, 0.5]], "relaxed_in": "r²SCAN", "starting_structure": "a calculated one from the Alexandria database"}, "values": {"band_gap_eV": 0.3, "gap_type": "direct", "valence_top_at": "X", "conduction_bottom_at": "X", "least_direct_gap_eV": 0.3, "band_gap_with_spin_orbit_eV": 0.24, "least_direct_gap_with_spin_orbit_eV": 0.24}, "ground_state": {"method": "r²SCAN", "program": "dft", "energy_above_hull_meV_per_atom": 86, "band_gap_eV": 0.07, "magnetic_order": "none"}, "notes_on_the_results": {"notes": ["In so narrow a gap the coupling may have inverted the bands, which this calculation doesn't check."]}, "run_times": {"this_property": ["HSE06 single point with band energies, 4 runs (3 atoms, 7×7×7 k-mesh): from 7 s (bands at 2 k-points) to 13 s (bands at 3 k-points) on 16 vCPUs (Intel Xeon), summing to 41 s.", "r²SCAN+SOC single point with band energies (3 atoms, 7×7×7 k-mesh, with a search for the band edges over many further k-points): 8 s on 4 vCPUs (Intel Xeon).", "HSE06+SOC single point with band energies, 4 runs (3 atoms, 7×7×7 k-mesh): from 50 s to 1.7 min (both of those: bands at 3 k-points) on 16 vCPUs (Intel Xeon), summing to 5.4 min.", "Together these used 98 vCPU-minutes."]}}